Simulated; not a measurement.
{"formula": "BaAl4O7", "space_group": "Pmn2_1", "property": "infrared spectrum", "method": {"name": "r²SCAN, from the harmonic vibrations at Γ and the Born charges", "program": "dft", "known_error": "In our tests of r²SCAN on 200 measured infrared and Raman lines of 41 crystals, half of the frequencies were within 1.6% and nine in ten within 7%, soft ones worst, but no intensity was compared with a measurement."}, "notes": ["By symmetry, the optical modes are 17A2, seen in Raman spectra alone; and 18A1 + 16B1 + 18B2, seen in both Raman and infrared spectra.", "Only a few kinds of bond are examined in naming a mode's motion, so it may also stretch others.", "The lines are at their harmonic, transverse frequencies. Stability away from Γ wasn't calculated. Intensities are areas, averaged over directions and for a mole of the formula as it's written. A relative one has the largest as 100, and is null where symmetry forbids the line. Brackets give the direction of the field that is absorbed. Only the main shares of the kinetic energy are given.", "The remaining notes are on the crystal's structure and ground state.", "The gap in r²SCAN is typically 20 to 30% too narrow, by our tests."], "caution": "The crystal's structure or ground state is in some doubt; see the notes after the results.", "structure": {"cell": {"a": 12.823, "b": 5.151, "c": 4.902}, "sites": [["Ba", "2a", 0, 0.1774, 0], ["Al", "4b", 0.1188, 0.6794, 0.4802], ["Al", "4b", 0.2495, 0.1781, 0.4708], ["O", "2a", 0, 0.7966, 0.3668], ["O", "4b", 0.1324, 0.735, 0.8288], ["O", "4b", 0.1365, 0.3515, 0.4076], ["O", "4b", 0.2232, 0.8641, 0.3259]], "relaxed_in": "r²SCAN", "starting_structure": "a calculated one from the Alexandria database"}, "values": {"infrared_active_lines": 52, "strongest_line_cm-1": 877, "its_intensity_km_per_mol": 1079, "total_intensity_km_per_mol": 7383, "highest_polar_longitudinal_frequency_cm-1": 979, "lines": [{"frequency_cm-1": 50, "symmetry": "A1 (∥ c)", "relative_intensity": 0, "raman_active": true, "kinetic_energy": "Ba 95%"}, {"frequency_cm-1": 60, "symmetry": "B2 (∥ b)", "relative_intensity": 4, "raman_active": true, "kinetic_energy": "Ba 87%"}, {"frequency_cm-1": 76, "symmetry": "B2 (∥ b)", "relative_intensity": 6, "raman_active": true, "kinetic_energy": "Ba 69%, O 17%"}, {"frequency_cm-1": 76, "symmetry": "A2", "relative_intensity": null, "raman_active": true, "kinetic_energy": "O 36%, Ba 33%, Al 31%"}, {"frequency_cm-1": 77, "symmetry": "B1 (∥ a)", "relative_intensity": 1, "raman_active": true, "kinetic_energy": "O 45%, Al 40%"}, {"frequency_cm-1": 87, "symmetry": "B1 (∥ a)", "relative_intensity": 9, "raman_active": true, "kinetic_energy": "Ba 45%, O 33%, Al 22%"}, {"frequency_cm-1": 89, "symmetry": "A1 (∥ c)", "relative_intensity": 9, "raman_active": true, "kinetic_energy": "Ba 62%, O 23%, Al 16%"}, {"frequency_cm-1": 108, "symmetry": "A2", "relative_intensity": null, "raman_active": true, "kinetic_energy": "Ba 66%, O 19%, Al 15%"}, {"frequency_cm-1": 146, "symmetry": "A2", "relative_intensity": null, "raman_active": true, "kinetic_energy": "O 74%, Al 26%"}, {"frequency_cm-1": 155, "symmetry": "B2 (∥ b)", "relative_intensity": 1, "raman_active": true, "kinetic_energy": "O 83%, Al 16%"}, {"frequency_cm-1": 160, "symmetry": "A1 (∥ c)", "relative_intensity": 0, "raman_active": true, "kinetic_energy": "O 70%, Al 28%"}, {"frequency_cm-1": 167, "symmetry": "A1 (∥ c)", "relative_intensity": 0, "raman_active": true, "kinetic_energy": "O 87%"}, {"frequency_cm-1": 168, "symmetry": "B2 (∥ b)", "relative_intensity": 1, "raman_active": true, "kinetic_energy": "O 66%, Al 32%"}, {"frequency_cm-1": 173, "symmetry": "B1 (∥ a)", "relative_intensity": 1, "raman_active": true, "kinetic_energy": "O 91%"}, {"frequency_cm-1": 176, "symmetry": "A2", "relative_intensity": null, "raman_active": true, "kinetic_energy": "O 73%, Al 27%"}, {"frequency_cm-1": 189, "symmetry": "B2 (∥ b)", "relative_intensity": 0, "raman_active": true, "kinetic_energy": "O 70%, Al 28%"}, {"frequency_cm-1": 212, "symmetry": "A1 (∥ c)", "relative_intensity": 0, "raman_active": true, "kinetic_energy": "O 72%, Al 28%"}, {"frequency_cm-1": 230, "symmetry": "A2", "relative_intensity": null, "raman_active": true, "kinetic_energy": "O 74%, Al 26%"}, {"frequency_cm-1": 245, "symmetry": "B1 (∥ a)", "relative_intensity": 0, "raman_active": true, "kinetic_energy": "O 50%, Al 50%"}, {"frequency_cm-1": 269, "symmetry": "A1 (∥ c)", "relative_intensity": 0, "raman_active": true, "kinetic_energy": "O 87%"}, {"frequency_cm-1": 284, "symmetry": "A2", "relative_intensity": null, "raman_active": true, "kinetic_energy": "Al 59%, O 41%"}, {"frequency_cm-1": 301, "symmetry": "B2 (∥ b)", "relative_intensity": 5, "raman_active": true, "kinetic_energy": "O 69%, Al 31%"}, {"frequency_cm-1": 304, "symmetry": "B1 (∥ a)", "relative_intensity": 0, "raman_active": true, "kinetic_energy": "O 82%, Al 17%"}, {"frequency_cm-1": 310, "symmetry": "B2 (∥ b)", "relative_intensity": 11, "raman_active": true, "kinetic_energy": "O 86%"}, {"frequency_cm-1": 311, "symmetry": "A1 (∥ c)", "relative_intensity": 8, "raman_active": true, "kinetic_energy": "O 59%, Al 40%"}, {"frequency_cm-1": 317, "symmetry": "A2", "relative_intensity": null, "raman_active": true, "kinetic_energy": "O 60%, Al 40%"}, {"frequency_cm-1": 337, "symmetry": "A1 (∥ c)", "relative_intensity": 21, "raman_active": true, "kinetic_energy": "O 79%, Al 20%"}, {"frequency_cm-1": 342, "symmetry": "B1 (∥ a)", "relative_intensity": 9, "raman_active": true, "kinetic_energy": "O 57%, Al 42%"}, {"frequency_cm-1": 360, "symmetry": "A2", "relative_intensity": null, "raman_active": true, "kinetic_energy": "O 68%, Al 32%"}, {"frequency_cm-1": 370, "symmetry": "B2 (∥ b)", "relative_intensity": 8, "raman_active": true, "kinetic_energy": "O 71%, Al 28%"}, {"frequency_cm-1": 380, "symmetry": "B2 (∥ b)", "relative_intensity": 14, "raman_active": true, "kinetic_energy": "O 85%"}, {"frequency_cm-1": 381, "symmetry": "A1 (∥ c)", "relative_intensity": 6, "raman_active": true, "kinetic_energy": "Al 52%, O 48%"}, {"frequency_cm-1": 382, "symmetry": "A2", "relative_intensity": null, "raman_active": true, "kinetic_energy": "Al 68%, O 32%"}, {"frequency_cm-1": 397, "symmetry": "B1 (∥ a)", "relative_intensity": 4, "raman_active": true, "kinetic_energy": "O 52%, Al 48%"}, {"frequency_cm-1": 405, "symmetry": "A1 (∥ c)", "relative_intensity": 4, "raman_active": true, "kinetic_energy": "O 51%, Al 49%"}, {"frequency_cm-1": 405, "symmetry": "B1 (∥ a)", "relative_intensity": 4, "raman_active": true, "kinetic_energy": "O 66%, Al 34%"}, {"frequency_cm-1": 437, "symmetry": "B2 (∥ b)", "relative_intensity": 6, "raman_active": true, "kinetic_energy": "Al 51%, O 49%"}, {"frequency_cm-1": 457, "symmetry": "A1 (∥ c)", "relative_intensity": 0, "raman_active": true, "kinetic_energy": "O 58%, Al 42%"}, {"frequency_cm-1": 468, "symmetry": "A2", "relative_intensity": null, "raman_active": true, "kinetic_energy": "O 61%, Al 39%"}, {"frequency_cm-1": 530, "symmetry": "B1 (∥ a)", "relative_intensity": 0, "raman_active": true, "kinetic_energy": "Al 71%, O 29%"}, {"frequency_cm-1": 545, "symmetry": "B2 (∥ b)", "relative_intensity": 2, "raman_active": true, "kinetic_energy": "Al 70%, O 30%"}, {"frequency_cm-1": 604, "symmetry": "B1 (∥ a)", "relative_intensity": 3, "raman_active": true, "kinetic_energy": "Al 56%, O 44%"}, {"frequency_cm-1": 609, "symmetry": "A1 (∥ c)", "relative_intensity": 0, "raman_active": true, "kinetic_energy": "O 63%, Al 37%"}, {"frequency_cm-1": 615, "symmetry": "A2", "relative_intensity": null, "raman_active": true, "kinetic_energy": "Al 52%, O 48%", "motion": "stretches Al–O"}, {"frequency_cm-1": 617, "symmetry": "B2 (∥ b)", "relative_intensity": 4, "raman_active": true, "kinetic_energy": "Al 55%, O 45%"}, {"frequency_cm-1": 634, "symmetry": "B1 (∥ a)", "relative_intensity": 40, "raman_active": true, "kinetic_energy": "Al 53%, O 47%", "motion": "stretches Al–O"}, {"frequency_cm-1": 636, "symmetry": "B2 (∥ b)", "relative_intensity": 16, "raman_active": true, "kinetic_energy": "O 61%, Al 39%", "motion": "stretches Al–O"}, {"frequency_cm-1": 661, "symmetry": "A1 (∥ c)", "relative_intensity": 60, "raman_active": true, "kinetic_energy": "Al 55%, O 45%", "motion": "stretches Al–O"}, {"frequency_cm-1": 678, "symmetry": "A2", "relative_intensity": null, "raman_active": true, "kinetic_energy": "Al 68%, O 32%", "motion": "stretches Al–O"}, {"frequency_cm-1": 690, "symmetry": "A1 (∥ c)", "relative_intensity": 27, "raman_active": true, "kinetic_energy": "Al 69%, O 31%", "motion": "stretches Al–O"}, {"frequency_cm-1": 691, "symmetry": "B2 (∥ b)", "relative_intensity": 7, "raman_active": true, "kinetic_energy": "Al 65%, O 35%", "motion": "stretches Al–O"}, {"frequency_cm-1": 704, "symmetry": "A2", "relative_intensity": null, "raman_active": true, "kinetic_energy": "O 78%, Al 22%", "motion": "stretches Al–O"}, {"frequency_cm-1": 716, "symmetry": "A1 (∥ c)", "relative_intensity": 11, "raman_active": true, "kinetic_energy": "O 69%, Al 31%", "motion": "stretches Al–O"}, {"frequency_cm-1": 717, "symmetry": "B1 (∥ a)", "relative_intensity": 25, "raman_active": true, "kinetic_energy": "O 73%, Al 27%", "motion": "stretches Al–O"}, {"frequency_cm-1": 722, "symmetry": "A2", "relative_intensity": null, "raman_active": true, "kinetic_energy": "O 77%, Al 23%", "motion": "stretches Al–O"}, {"frequency_cm-1": 723, "symmetry": "A1 (∥ c)", "relative_intensity": 42, "raman_active": true, "kinetic_energy": "O 74%, Al 26%", "motion": "stretches Al–O"}, {"frequency_cm-1": 729, "symmetry": "B2 (∥ b)", "relative_intensity": 71, "raman_active": true, "kinetic_energy": "O 73%, Al 27%", "motion": "stretches Al–O"}, {"frequency_cm-1": 743, "symmetry": "B1 (∥ a)", "relative_intensity": 15, "raman_active": true, "kinetic_energy": "O 79%, Al 21%", "motion": "stretches Al–O"}, {"frequency_cm-1": 760, "symmetry": "B2 (∥ b)", "relative_intensity": 18, "raman_active": true, "kinetic_energy": "O 77%, Al 23%", "motion": "stretches Al–O"}, {"frequency_cm-1": 843, "symmetry": "A2", "relative_intensity": null, "raman_active": true, "kinetic_energy": "O 90%", "motion": "stretches Al–O"}, {"frequency_cm-1": 856, "symmetry": "B1 (∥ a)", "relative_intensity": 1, "raman_active": true, "kinetic_energy": "O 80%, Al 20%", "motion": "stretches Al–O"}, {"frequency_cm-1": 858, "symmetry": "B2 (∥ b)", "relative_intensity": 46, "raman_active": true, "kinetic_energy": "O 79%, Al 21%", "motion": "stretches Al–O"}, {"frequency_cm-1": 873, "symmetry": "A1 (∥ c)", "relative_intensity": 38, "raman_active": true, "kinetic_energy": "O 80%, Al 20%", "motion": "stretches Al–O"}, {"frequency_cm-1": 877, "symmetry": "B1 (∥ a)", "relative_intensity": 100, "raman_active": true, "kinetic_energy": "O 70%, Al 30%", "motion": "stretches Al–O"}, {"frequency_cm-1": 878, "symmetry": "A2", "relative_intensity": null, "raman_active": true, "kinetic_energy": "O 69%, Al 31%", "motion": "stretches Al–O"}, {"frequency_cm-1": 882, "symmetry": "A1 (∥ c)", "relative_intensity": 6, "raman_active": true, "kinetic_energy": "O 70%, Al 30%", "motion": "stretches Al–O"}, {"frequency_cm-1": 906, "symmetry": "B1 (∥ a)", "relative_intensity": 12, "raman_active": true, "kinetic_energy": "O 72%, Al 28%", "motion": "stretches Al–O"}, {"frequency_cm-1": 933, "symmetry": "A2", "relative_intensity": null, "raman_active": true, "kinetic_energy": "O 70%, Al 30%", "motion": "stretches Al–O"}, {"frequency_cm-1": 971, "symmetry": "B2 (∥ b)", "relative_intensity": 5, "raman_active": true, "kinetic_energy": "O 62%, Al 38%", "motion": "stretches Al–O"}]}, "ground_state": {"method": "r²SCAN", "program": "dft", "energy_above_hull_meV_per_atom": 38, "magnetic_order": "none"}, "notes_on_the_results": {"notes": ["The Born charges, as means over directions and each element's atoms, are 2.67 for Ba, 2.54 for Al and −1.83 for O. A line's dipole needn't follow from the mean Born charges, since their principal values run from −2.28 to −1.30 for O.", "The remaining notes are on the crystal's structure and ground state.", "Another structure of this formula, one built by analogy with a form of SrAl₄O₇, in space group C2/c, lies 21 meV per atom below the crystal."]}, "run_times": {"this_property": ["r²SCAN DFPT Γ-point phonons, permittivity and Born charges with their ground state (24 atoms, 32 k-points, further k-points of its own for the field's response): 64 s on 16 vCPUs (AMD EPYC)."]}}